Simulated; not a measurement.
{"formula": "RuAsP", "space_group": "Pmn2_1", "property": "band gap", "method": {"name": "HSE06, without phonons or spin–orbit coupling, but for the values that name the coupling", "program": "dft"}, "notes": ["HSE06's band edges were sought on its k-mesh, at points where the ground state's bands lie at or near their edges, and where its own levels pointed to a narrower gap. So a place that symmetry doesn't fix is usually taken from those bands, and is only rough.", "Coordinates of k are in the reciprocal axes of the conventional cell."], "structure": {"cell": {"a": 2.946, "b": 6.063, "c": 5.273}, "sites": [["Ru", "2a", 0, 0.236, 0], ["As", "2a", 0, 0.6229, 0.1542], ["P", "2a", 0, 0.8838, 0.8204]], "relaxed_in": "r²SCAN", "starting_structure": "a calculated one from the Open Quantum Materials Database"}, "values": {"band_gap_eV": 1.0, "gap_type": "indirect", "valence_top_at": "zone-boundary point k = (0.5, 0.5, 0)", "conduction_bottom_at": "near k = (0.24, 0, 0)", "least_direct_gap_eV": 1.52, "least_direct_gap_at": "near k = (0.25, 0.3, 0)", "band_gap_with_spin_orbit_eV": 0.96}, "measured": ["Measured on RuPAs (phase not stated): band gap 0.8 eV."], "ground_state": {"method": "r²SCAN", "program": "dft", "energy_above_hull_meV_per_atom": 6, "band_gap_eV": 0.5, "magnetic_order": "none"}, "notes_on_the_results": {"notes": ["The gap with spin–orbit coupling is HSE06's, less the 0.04 eV that the coupling takes from the gap in r²SCAN on this structure."], "on_the_method": {"known_error": "In our tests on 13 compounds of Ru, Rh or Os without moments, to which it gave under 2.3 eV, HSE06's gap was always wider than the measured one, by 0.35 eV on average."}}, "run_times": {"this_property": ["HSE06 single point with band energies (6 atoms, 225 k-points, bands at 9 k-points): 25 s on 16 vCPUs (AMD EPYC).", "r²SCAN+SOC single point with band energies (6 atoms, 168 k-points, with a search for the band edges over many further k-points): 18 s on 16 vCPUs (AMD EPYC).", "Together these used 11 vCPU-minutes.", "Of these, the runs added for a study of the band edges with spin–orbit coupling (methods run: r²SCAN+SOC) used 4.8 vCPU-minutes.", "A calculation may also rest on runs that weren't added for it."]}}